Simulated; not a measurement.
{"formula": "SrBiMn2O6", "space_group": "Cm", "property": "band gap", "method": {"name": "HSE06, without phonons or spin–orbit coupling", "program": "dft", "known_error": "In our tests HSE06 and r²SCAN disagreed on which magnets are half-metals, as on Co₂MnSi and Co₂FeSi, and we have no test of one spin's gap against measurement."}, "notes": ["HSE06 exaggerates a metal's splitting of the spins, and can make a half-metal of one that really has no such gap, or no moments.", "The calculation keeps the crystal's symmetry, so it could miss a gap that needs orbitals or charges to order, or atoms to pair.", "The remaining notes are on the crystal's structure and ground state.", "r²SCAN+U can choose the wrong magnetic order, or give one to a crystal that really has none."], "caution": "The crystal's structure or ground state is in some doubt; see the notes after the results.", "values": {"band_gap_eV": 0.0, "gap_of_one_spin_eV": 4.29, "sizes_of_the_largest_moments_within_atomic_spheres_μB": {"Mn": 3.13}}, "structure": {"cell": {"a": 7.772, "b": 7.717, "c": 5.488, "beta": 134.58}, "sites": [["Sr", "2a", 0, 0, 0], ["Bi", "2a", 0.4357, 0, 0.9473], ["Mn", "4b", 0.0086, 0.2541, 0.5051], ["O", "2a", 0.0192, 0, 0.5377], ["O", "2a", 0.542, 0, 0.5016], ["O", "4b", 0.2732, 0.2174, 0.5254], ["O", "4b", 0.2748, 0.2388, 0.0106]], "relaxed_in": "r²SCAN+U (U = 1.7 eV on Mn)", "starting_structure": "a calculated one from the Alexandria database"}, "ground_state": {"method": "r²SCAN+U", "program": "dft", "energy_above_hull_meV_per_atom": 10, "band_gap_eV": 0.0, "band_gap_with_spin_orbit_eV": 0.0, "magnetic_order": "ferromagnetic"}, "notes_on_the_results": {"notes": ["It is a half-metal in HSE06: the minority spin has a gap of 4.29 eV, with the Fermi level about 1.8 eV above the gap's lower edge.", "In r²SCAN+U it is a half-metal too.", "The remaining notes are on the crystal's structure and ground state.", "The crystal comes out as a metal with its U, which suits insulators: a U favours moments, and an order of charges or orbitals that would open a gap can be missed."]}, "run_times": {"this_property": ["HSE06 single point with band energies, 2 runs (10 atoms, 5×5×5 k-mesh, bands at 9 k-points, spin-polarised): 43 to 49 s each on 16 vCPUs (AMD EPYC).", "PBEsol+U single point, 6 runs (10 atoms, 3×3×3 k-mesh, spin-polarised): 5 to 8 s each on 4 vCPUs, summing to 38 s.", "PBEsol+U search for the lowest filling of the orbitals (10 atoms, 3×3×3 k-mesh, spin-polarised, light settings): 6 s on 4 vCPUs (AMD EPYC).", "Together these used 27 vCPU-minutes."]}}